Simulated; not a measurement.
{"formula": "RhBi2", "space_group": "P2_1/c", "property": "Seebeck coefficient against doping and temperature", "of": {"carriers": "holes"}, "method": {"name": "Boltzmann equation at a constant relaxation time, on r²SCAN's bands with spin–orbit coupling", "program": "The DFT code and BoltzTraP2 26.3.1", "known_error": "In our tests on six undoped semimetals at 300 K, it had the wrong sign in four, and missed the measured coefficients by 9 to 177 μV/K. In later tests with the DFT code on ScAs and WSi₂, whose bands overlap by over 1 eV, it had the right signs, and missed their small coefficients by up to 7 μV/K. Our only test on a doped crystal whose bands overlap by over 0.1 eV in r²SCAN was Cu₃SbSe₄, which is really a semiconductor, and there it missed measured coefficients by up to 340 μV/K."}, "notes": ["BoltzTraP2 interpolated the bands from 815 k-points that symmetry leaves distinct, and misses further points near the edges by about 6 meV.", "Each mass is that of one parabolic band with as many holes and the same conductivity or Seebeck coefficient. Those are of the holes alone, and count the undoped crystal's own among them.", "The values without an axis are for grains of all orientations side by side. In so low a symmetry the axes are the conductivity's principal ones, which are found anew at each doping and temperature.", "While one sign of carrier conducts, the coefficient depends on how the relaxation time changes with energy, and not on its length. The second set of values has scattering in proportion to the density of states, which in doped crystals missed measurements by more, nearly always falling short, and sometimes had the wrong sign. Among undoped semimetals it had the measured sign in CoSi, NbP, NbAs, TaAs and ScAs, but on r²SCAN's bands not in Fe₂VAl.", "Doping only moves the Fermi level in the static crystal's bands, which is crude at 10²¹ per cm³. Phonon drag and polarons are left out, and whether the crystal can be so doped or so heated isn't calculated."], "caution": "Some of these results are doubtful; see the notes after them.", "values": {"net_doping_per_cm3": [1e+18, 1e+19, 1e+20, 1e+21], "seebeck_coefficient_microvolt_per_K": {"300 K": [18, 22, 47, 56], "600 K": [0, 3, 23, 80], "900 K": [-13, -12, 0, 68]}, "seebeck_coefficient_with_scattering_by_density_of_states_microvolt_per_K": {"300 K": [-43, -43, -34, 13], "600 K": [-32, -32, -32, -1], "900 K": [-27, -27, -27, -15]}, "seebeck_coefficient_by_axis_microvolt_per_K": {"best conducting": {"300 K": [12, 15, 37, 56], "600 K": [4, 6, 23, 75], "900 K": [-3, -2, 7, 64]}, "second": {"300 K": [7, 11, 38, 52], "600 K": [-13, -11, 9, 76], "900 K": [-20, -19, -8, 63]}, "third": {"300 K": [62, 65, 86, 59], "600 K": [20, 23, 49, 93], "900 K": [-17, -15, 0, 80]}}, "conductivity_over_relaxation_time_1e18_per_ohm_m_s": {"300 K": [18, 18, 20, 53], "600 K": [28, 28, 29, 50], "900 K": [40, 40, 40, 51]}, "conductivity_over_relaxation_time_by_axis_1e18_per_ohm_m_s": {"best conducting": {"300 K": [25, 25, 27, 64], "600 K": [36, 36, 36, 60], "900 K": [48, 48, 48, 61]}, "second": {"300 K": [21, 21, 23, 56], "600 K": [33, 33, 33, 53], "900 K": [46, 46, 46, 55]}, "third": {"300 K": [9.0, 9.1, 11, 38], "600 K": [16, 16, 17, 36], "900 K": [27, 27, 27, 36]}}, "undoped_seebeck_coefficient_microvolt_per_K": {"300 K": 18, "600 K": 0, "900 K": -13}, "undoped_seebeck_coefficient_with_scattering_by_density_of_states_microvolt_per_K": {"300 K": -43, "600 K": -32, "900 K": -27}, "undoped_seebeck_coefficient_by_axis_microvolt_per_K": {"best conducting": {"300 K": 12, "600 K": 4, "900 K": -3}, "second": {"300 K": 7, "600 K": -13, "900 K": -20}, "third": {"300 K": 61, "600 K": 19, "900 K": -17}}, "undoped_conductivity_over_relaxation_time_1e18_per_ohm_m_s": {"300 K": 18, "600 K": 28, "900 K": 40}, "undoped_conductivity_over_relaxation_time_by_axis_1e18_per_ohm_m_s": {"best conducting": {"300 K": 25, "600 K": 36, "900 K": 48}, "second": {"300 K": 21, "600 K": 33, "900 K": 46}, "third": {"300 K": 9.0, "600 K": 16, "900 K": 27}}, "undoped_carriers_of_each_sign_per_cm3": {"300 K": 1.1e+20, "600 K": 2.1e+20, "900 K": 3.9e+20}, "fermi_level_below_the_valence_band_top_eV": {"300 K": [0.03, 0.04, 0.05, 0.16], "600 K": [0.02, 0.02, 0.04, 0.14], "900 K": [0.01, 0.01, 0.02, 0.12]}, "conductivity_mass_in_electron_masses": {"300 K": [0.47, 0.47, 0.47, 0.56], "600 K": [0.55, 0.55, 0.56, 0.65], "900 K": [0.68, 0.68, 0.68, 0.77]}, "seebeck_mass_in_electron_masses": {"300 K": [2.1, 2.1, 2.2, 2.2], "600 K": [2.1, 2.1, 2.1, 2.0], "900 K": [2.0, 2.0, 2.0, 1.9]}, "highest_power_factor_over_relaxation_time_1e10_W_per_m_K2_s": {"300 K": 17, "600 K": 32, "900 K": 23}, "doping_at_that_power_factor_per_cm3": {"300 K": 7e+20, "600 K": 1e+21, "900 K": 1e+21}, "seebeck_coefficient_at_that_power_factor_microvolt_per_K": {"300 K": 64, "600 K": 80, "900 K": 68}, "overlap_of_these_bands_eV": 0.17}, "structure": {"cell": {"a": 6.95, "b": 6.859, "c": 7.005, "beta": 117.03}, "sites": [["Rh", "4e", 0.2289, -0.0009, 0.2148], ["Bi", "4e", 0.1532, 0.1419, 0.8294], ["Bi", "4e", 0.3532, 0.6406, 0.1284]], "relaxed_in": "r²SCAN", "starting_structure": "a measured one from the Crystallography Open Database"}, "ground_state": {"method": "r²SCAN", "program": "dft", "energy_above_hull_meV_per_atom": 0, "magnetic_order": "none"}, "notes_on_the_results": {"notes": ["The undoped crystal's own electrons and holes change the coefficient by 10 μV/K or more up to 10²⁰ per cm³ at 300 K, up to 10²¹ at 600 K and up to 10²¹ at 900 K, and the second set's often at heavier doping and lower temperature too. Those values, of which some even have their sign reversed, hang on the overlap, and on giving electrons and holes the same relaxation time. HSE06 gives these bands no gap.", "The bands have an overlap of 0.17 eV, against an overlap of 0.55 eV without spin–orbit coupling. A narrow gap or an overlap can change much with the method, and these results with it.", "Within 0.3 eV of their top, the valence bands have maxima at a point near k = (0.33, 0, 0.25) (2 valleys), at a point near k = (0.5, 0.38, −0.02) (2 valleys), at a point near k = (0.22, 0, −0.42) (2 valleys, 0.04 eV lower), at a point near k = (0.12, 0.37, −0.48) (4 valleys, 0.05 eV lower) and further off at other points. Here k is in the reciprocal axes of the conventional cell. Valleys with a barrier of under 15 meV between them count as one.", "If the real crystal has a gap, even HSE06 may leave it too narrow or closed, since the structure was relaxed without one, which can move the bonds that set it.", "The undoped values hang on the overlap, and the coefficient above all on the assumption that electrons and holes have the same relaxation time. At 300 K the two sets disagree even in its sign, so the bands alone don't settle it.", "The highest power factor is sought among the dopings of 10¹⁷ to 10²¹ per cm³ that give the coefficient the carriers' own sign, and leave the Fermi level within 0.5 eV of the overlap. At 600 and 900 K it is still rising at one of those limits. At 300, 600 and 900 K its coefficient is under 100 μV/K in size, so the carriers' own conduction of heat would leave a poor thermoelectric.", "The remaining notes are on the crystal's structure and ground state.", "Spin–orbit coupling takes the ground state's density of states at the Fermi level from 0.17 to 0.11 per eV per atom."]}, "run_times": {"this_property": ["r²SCAN+SOC single point with band energies, 7 runs (12 atoms, 180 k-points): from 46 s (bands at 46 k-points) to 87 s (bands at 131 k-points) on 16 vCPUs (AMD EPYC), summing to 9.2 min.", "BoltzTraP2, band interpolation and Boltzmann transport (12 atoms, 11 bands, 815 irreducible k-points): 27 s on 4 vCPUs (AMD EPYC).", "BoltzTraP2, band interpolation and search for valleys (12 atoms, 11 bands, 815 irreducible k-points): 20 s on 4 vCPUs (AMD EPYC).", "Together these used 2.5 vCPU-hours."]}}